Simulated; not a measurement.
{"formula": "Cs3MnH5", "space_group": "I4/mcm", "property": "electric field gradients and quadrupole couplings", "method": {"name": "r²SCAN", "program": "dft", "known_error": "In our tests on 74 crystals, none a known magnet or with a U, 83 quadrupole couplings lay typically 10% from the measured ones, but small ones can be far off, and in four salts with nearly degenerate d orbitals Fe's Mössbauer splittings were mostly 1.6 to 3 times too large."}, "notes": ["The gradients are for atoms at rest. Vzz is the tensor's principal value of largest size. A coupling is the size of eQVzz/h, for the isotope's tabulated quadrupole moment Q (Stone, IAEA, INDC(NDS)-0833, 2021). A site's number counts its element's sites in the structure's order.", "The gradients are those of the magnetic state, whose order, uneven filling of the orbitals or slight distortion can give a site a gradient or an asymmetry that the structure's symmetry forbids. Where it makes a site's atoms differ, the largest is given. An NQR line leaves out the hyperfine field of that order, which would split it.", "Our tests had no ²H.", "The remaining notes are on the crystal's structure and ground state.", "r²SCAN can choose the wrong magnetic order, or give one to a crystal that really has none."], "caution": "The crystal's structure or ground state is in some doubt; see the notes after the results.", "structure": {"cell": {"a": 8.33, "c": 12.57}, "sites": [["Cs", "4a", 0, 0, 0.25], ["Cs", "8h", 0.1806, 0.6806, 0], ["Mn", "4b", 0, 0.5, 0.25], ["H", "4c", 0, 0, 0], ["H", "16l", 0.1202, 0.6202, 0.3346]], "relaxed_in": "r²SCAN", "starting_structure": "a calculated one from the Materials Project"}, "values": {"sites": {"Cs1": {"Vzz_1e21_V_per_m2": -4.01, "asymmetry": 0.0, "isotope": "133Cs", "quadrupole_coupling_size_MHz": 0.333, "highest_NQR_line_MHz": 0.071}, "Cs2": {"Vzz_1e21_V_per_m2": -5.77, "asymmetry": 0.0, "isotope": "133Cs", "quadrupole_coupling_size_MHz": 0.479, "highest_NQR_line_MHz": 0.103}, "Mn": {"Vzz_1e21_V_per_m2": -1.21, "asymmetry": 0.0, "Vzz_axis": "along c", "isotope": "55Mn", "quadrupole_coupling_size_MHz": 9.63, "highest_NQR_line_MHz": 2.89}, "H1": {"Vzz_1e21_V_per_m2": -0.017, "asymmetry": 0.0, "isotope": "2H", "quadrupole_coupling_size_MHz": 0.0012, "highest_NQR_line_MHz": 0.0009}, "H2": {"Vzz_1e21_V_per_m2": 0.6, "asymmetry": 0.01, "isotope": "2H", "quadrupole_coupling_size_MHz": 0.042, "highest_NQR_line_MHz": 0.031}}}, "ground_state": {"method": "r²SCAN", "program": "dft", "energy_above_hull_meV_per_atom": 0, "magnetic_order": "antiferromagnetic"}, "notes_on_the_results": {"notes": ["By Löwdin's projections, Mn's d orbitals hold 5.28 electrons, and dxy + dx²−y² − (dxz + dyz)/2 − dz² is −0.01, with z along the axis of Vzz. These counts move charge from anions to cations, so they compare only between sites with like neighbours, and to about 0.03 electron. A positive imbalance makes Vzz more positive, but uneven p orbitals, which aren't counted, often outweigh it.", "The remaining notes are on the crystal's structure and ground state.", "Without a U, the gap in r²SCAN of a compound with moments on an open d shell can be several times too narrow."]}, "run_times": {"this_property": ["r²SCAN single point with electric field gradients (36 atoms, 64 k-points, spin-polarised): 28 s on 16 vCPUs (AMD EPYC).", "r²SCAN single point (36 atoms, 64 k-points, spin-polarised): 33 s on 16 vCPUs (AMD EPYC).", "Together these used 16 vCPU-minutes."]}}